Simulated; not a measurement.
{"formula": "CeAg2Sc2S6", "space_group": "C2/m", "property": "spin–orbit splittings at the band edges", "method": {"name": "r²SCAN with spin–orbit coupling", "program": "dft", "known_error": "In our tests on 11 semiconductors with no atom heavier than tellurium, r²SCAN's split-off energies were typically 5% under the measured ones (in Carrier and Wei, arXiv:cond-mat/0403409), while its gaps are usually too narrow, and its spin splittings have had only one test against measurement (Sakano et al., arXiv:1205.3005)."}, "notes": ["The bands, and so the gap, were made self-consistent with spin–orbit coupling, with no atom moved.", "The crystal has an inversion, which with time reversal keeps every level twofold, so no band's spins are split.", "Coordinates of k are in the reciprocal axes of the conventional cell.", "The remaining notes are on the crystal's structure and ground state.", "r²SCAN leaves the 4f electron of trivalent Ce at the Fermi level, which can make an insulator a metal. A partly filled 4f shell has several states in r²SCAN, and a calculation can end in one that is up to 0.1 eV per atom above the lowest.", "r²SCAN puts Cu's and Ag's filled d levels too high, so such a compound's gap is typically 0.6 to 1.1 eV too narrow, and can close."], "caution": "The crystal's structure or ground state is in some doubt; see the notes after the results.", "values": {"r²SCAN_gap_without_the_coupling_eV": 0.82, "r²SCAN_gap_with_the_coupling_eV": 0.76, "valence_top_at": "near k = (0.51, 0.03, −0.12)", "conduction_bottom_at": "near k = (0.36, 0.97, −0.39)", "valence_spin_splitting_meV": 0, "valence_spin_splitting_coefficient_α_eV_Å": 0, "conduction_spin_splitting_meV": 0, "conduction_spin_splitting_coefficient_α_eV_Å": 0}, "structure": {"cell": {"a": 6.638, "b": 11.645, "c": 6.428, "beta": 101.24}, "sites": [["Ag", "4g", 0, 0.13, 0], ["Ce", "2c", 0, 0, 0.5], ["Sc", "4h", 0, 0.3345, 0.5], ["S", "4i", 0.3037, 0, 0.2735], ["S", "8j", 0.2137, 0.1759, 0.7241]], "relaxed_in": "r²SCAN", "starting_structure": "a calculated one from the Alexandria database"}, "ground_state": {"method": "r²SCAN", "program": "dft", "energy_above_hull_meV_per_atom": 42, "magnetic_order": "none"}, "notes_on_the_results": {"notes": ["Without the coupling, neither edge is a threefold level that lies clear of the other bands, so no split-off energy is given.", "The remaining notes are on the crystal's structure and ground state.", "Its Ce comes out tetravalent, with no moment, which is doubtful in a compound without N, O, F or Cl: in our tests Ce was trivalent in all 30 such compounds that had a gap and a measured structure, though most of their formulas ask for that. So the real crystal, if it exists, may have moments on Ce, and then a narrower gap or none, whatever the method's usual error."]}, "run_times": {"this_property": ["r²SCAN+SOC single point with band energies (11 atoms, 64 k-points, with a search for the band edges over many further k-points): 20 s on 16 vCPUs (Intel Xeon)."]}}